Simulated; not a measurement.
{"formula": "Zr2Rh", "space_group": "Cmcm", "property": "electric field gradients and quadrupole couplings", "method": {"name": "r²SCAN", "program": "dft", "known_error": "In our tests on 74 crystals, none a known magnet or with a U, 83 quadrupole couplings lay typically 10% from the measured ones, but small ones can be far off, and in four salts with nearly degenerate d orbitals Fe's Mössbauer splittings were mostly 1.6 to 3 times too large."}, "notes": ["The gradients are for atoms at rest. Vzz is the tensor's principal value of largest size. A coupling is the size of eQVzz/h, for the isotope's tabulated quadrupole moment Q (Stone, IAEA, INDC(NDS)-0833, 2021). A site's number counts its element's sites in the structure's order.", "The gradients are those of the magnetic state, whose order, uneven filling of the orbitals or slight distortion can give a site a gradient or an asymmetry that the structure's symmetry forbids. Where it makes a site's atoms differ, the largest is given. An NQR line leaves out the hyperfine field of that order, which would split it."], "caution": "Some of these results are doubtful; see the notes after them.", "values": {"sites": {"Zr1": {"Vzz_1e21_V_per_m2": 0.25, "asymmetry": 0.87, "Vzz_axis": "along b", "isotope": "91Zr", "quadrupole_coupling_size_MHz": 1.08, "highest_NQR_line_MHz": 0.292}, "Zr2": {"Vzz_1e21_V_per_m2": 7.09, "asymmetry": 0.3, "Vzz_axis": "along c", "isotope": "91Zr", "quadrupole_coupling_size_MHz": 30.2, "highest_NQR_line_MHz": 8.89}, "Rh": {"Vzz_1e21_V_per_m2": 3.74, "asymmetry": 0.99}}}, "structure": {"cell": {"a": 3.439, "b": 14.195, "c": 4.712}, "sites": [["Zr", "4c", 0, 0.0766, 0.25], ["Zr", "4c", 0, 0.7616, 0.25], ["Rh", "4c", 0, 0.4212, 0.25]], "relaxed_in": "r²SCAN", "starting_structure": "a calculated one from the Alexandria database"}, "ground_state": {"method": "r²SCAN", "program": "dft", "energy_above_hull_meV_per_atom": 45, "magnetic_order": "ferromagnetic", "kind_of_order_is_decided_in_this_method": false}, "notes_on_the_results": {"notes": ["At Rh, a coarser mesh of k-points may change the gradient by up to a quarter, or by 0.04 × 10²¹ V/m² where it is small.", "Where the asymmetry is near 1, Vzz's sign and axis say little.", "The remaining notes are on the crystal's structure and ground state.", "The crystal lies 45 meV per atom above another structure of this formula, one built by analogy with a form of Ti₂Rh, in space group I4/mmm.", "Another structure of this formula, a measured one (COD 1524522) in space group I4/mcm, lies 38 meV per atom below the crystal.", "The magnetic order is undecided, since the lowest states are too close to rank with confidence. DFT often gives a metal weak moments that the real one lacks, so this one's may not be real."]}, "run_times": {"this_property": ["r²SCAN single point with electric field gradients, 2 runs (6 atoms, spin-polarised): 41 s (3,456 k-points) and 68 s (1,760 k-points) on 16 vCPUs."]}}